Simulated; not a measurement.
{"formula": "Cs2RbCo(CN)6", "space_group": "P2_1/c", "property": "band gap under pressure", "method": {"name": "r²SCAN, from cells of slightly less and more volume with the shape and atoms relaxed, at 0 K", "program": "dft", "known_error": "In our tests of r²SCAN on nine mostly stiff crystals without moments, the gap's dE/d ln V was on average 1.0 eV from the measured one and its dE/dP 7 meV per GPa, though a soft crystal's error per GPa can be many times that."}, "notes": ["The remaining notes are on the crystal's structure and ground state.", "The gap in r²SCAN is typically 20 to 30% too narrow, by our tests.", "r²SCAN puts the magnetic metals Cr, Fe and Co too low in energy beside many of their compounds, so this crystal's energy above the hull may be too high."], "caution": "Some of these results are doubtful; see the notes after them.", "values": {"gap_slope_with_pressure_meV_per_GPa": 49.6, "gap_slope_with_log_volume_eV": -0.76, "least_direct_gap_slope_with_log_volume_eV": -0.76, "hydrostatic_bulk_modulus_GPa": 15.2}, "structure": {"cell": {"a": 7.75, "b": 8.274, "c": 13.471, "beta": 124.13}, "sites": [["Cs", "4e", 0.2209, 0.0738, 0.7466], ["Rb", "2a", 0, 0, 0], ["Co", "2d", 0.5, 0, 0.5], ["C", "4e", 0.2681, 0.1208, 0.4657], ["C", "4e", 0.3377, 0.6888, 0.9532], ["C", "4e", 0.4233, 0.0296, 0.3424], ["N", "4e", 0.121, 0.1935, 0.442], ["N", "4e", 0.2343, 0.6957, 0.4234], ["N", "4e", 0.377, 0.0516, 0.245]], "relaxed_in": "r²SCAN", "starting_structure": "a calculated one from the Open Quantum Materials Database"}, "ground_state": {"method": "r²SCAN", "program": "dft", "energy_above_hull_meV_per_atom": 26, "band_gap_eV": 4.9, "magnetic_order": "none"}, "notes_on_the_results": {"notes": ["With 2% less and more volume (steps of 0.02 in ln V), and the shape and atoms relaxed, the pressure changes by +0.32 and −0.29 GPa, which is a bulk modulus of 15.2 GPa. Each 1% of volume changes a by 0.44%, b by 0.13% and c by 0.57%, and the angles too.", "The r²SCAN gap changes by +16 meV when squeezed and by −15 meV when stretched, so dE/d ln V is −0.76 eV and dE/dP is 49.6 meV per GPa.", "The gap stays direct, so the least direct gap has nearly the same slope.", "A slope of under 1 eV in the volume is within the method's error, so even its sign is unsure."]}, "run_times": {"this_property": ["r²SCAN relaxation in a fixed cell, 9 runs (32 atoms, 60 k-points): from 19 s (1 step) to 44 s (5 steps) on 16 vCPUs (AMD EPYC), summing to 4.9 min.", "r²SCAN single point with band energies, 3 runs (32 atoms, 18 k-points): from 17 s (bands at 49 k-points) to 25 s (bands at 48 k-points) on 16 vCPUs (AMD EPYC), summing to 59 s.", "Together these used 94 vCPU-minutes."]}}